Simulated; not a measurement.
{"series": "On fluorinated anatase TiO₂(101), with 10.3 F per nm², one Ti atom takes one Cl after another", "what_changes": "their number", "about": "These values are gathered from the members' own records, and the series may have further members that aren't given here. A pair of members is compared in the methods that have both. The methods disagree on it if two put it in opposite orders, each by more than any stated margin, and it's otherwise too close to tell if one is within that margin. Signs are counted likewise. A percentage is null where the mean size is within the margin. Agreement between methods doesn't show that they're right.", "quantities": [{"quantity": "the energy to take up the last ligand from its acid, in eV", "methods_and_checks": ["A model of a step in thermal atomic layer etching. Materials and reagents are varied systematically, so this pair needn't be a known or workable etch. Each value is the energy of its equation's right side less the left, so a large positive one is a very unfavourable step. What isn't in square brackets is a gas. Each gas is the one written molecule, though some would condense or form dimers, as those of Al and Ga do strongly. Plane-wave PAW DFT, with no zero-point terms. Learned potentials proposed the structures, r²SCAN+rVV10 converged them, and any other method is a single point on those. RPBE has no dispersion term, so can put a state that dispersion binds, as it does a large adsorbed molecule, far too high. This sort missed our check against the temperatures at which chlorosilanes and TiCl₄ begin to etch fluoride powders, which tests only an order. Over 17 cases, the energy of an atom's whole removal from one flat face in r²SCAN+rVV10 put 28 of 38 like pairs (74%) in the measured order, where the mark was 75% and chance gives 50%. Those cases rest on seven slabs, and no other ligand or sort of surface was tested. With two or more ligands on the atom, one search alone can miss a far lower form. "], "members": [{"member": "1", "note": "[surface] + HCl → [Ti with 1 Cl] + HF.", "r²SCAN+rVV10": 0.21, "HSE06-D3(BJ)": 0.09, "rev-vdW-DF2": 0.18, "RPBE": 0.31, "ωB97M-V": 0.24}, {"member": "2", "note": "[Ti with 1 Cl] + HCl → [Ti with 2 Cl] + HF. By a learned potential, the surface with 2 Cl on its Ti atom and 2 F fewer is metastable by about 0.2 eV.", "r²SCAN+rVV10": 0.38, "HSE06-D3(BJ)": 0.21, "rev-vdW-DF2": 0.34, "RPBE": 0.57, "ωB97M-V": 0.37}, {"member": "3", "note": "[Ti with 2 Cl] + HCl → [Ti with 3 Cl] + HF. With 3 Cl, 1 of the surface's own O has changed site. That state's energy includes this, on which the methods can differ much. With 3 Cl, the Ti atom has moved 3.9 Å from its site, and is already partly removed. By a learned potential, the surface with 3 Cl on its Ti atom and 3 F fewer is metastable by about 1.5 eV.", "r²SCAN+rVV10": 1.53, "HSE06-D3(BJ)": 1.54, "rev-vdW-DF2": 1.34, "RPBE": 0.92, "ωB97M-V": 1.53}, {"member": "4", "note": "[Ti with 3 Cl] + HCl → [Ti with 4 Cl] + HF. With 3 Cl, 1 of the surface's own O has changed site. That state's energy includes this, on which the methods can differ much. With 3 Cl, the Ti atom has moved 3.9 Å from its site, and is already partly removed. With 4 Cl, 1 of the surface's own O has changed site. That state's energy includes this, on which the methods can differ much. With 4 Cl, the Ti atom has moved 3.9 Å from its site, and is already partly removed. By a learned potential, the surface with 3 Cl on its Ti atom and 3 F fewer is metastable by about 1.5 eV.", "r²SCAN+rVV10": 0.33, "HSE06-D3(BJ)": 0.14, "rev-vdW-DF2": 0.28, "RPBE": 0.4, "ωB97M-V": 0.32}], "agreement": {"margin": 0.03, "all methods but RPBE": {"on_each_member's_sign": {"agree": 4, "disagree": 0}, "on_each_pair's_order": {"agree": 6, "disagree": 0}}, "all methods": {"on_each_member's_sign": {"agree": 4, "disagree": 0}, "on_each_pair's_order": {"agree": 6, "disagree": 0}}, "HSE06-D3(BJ) against r²SCAN+rVV10": {"on_each_member's_sign": {"agree": 4, "disagree": 0}, "on_each_pair's_order": {"agree": 6, "disagree": 0}, "mean_difference": -0.117, "mean_absolute_difference_as_percent_of_the_mean_size": 20.0, "mean_absolute_difference_in_changes_between_members_as_percent_of_their_mean_size": 16.2}, "rev-vdW-DF2 against r²SCAN+rVV10": {"on_each_member's_sign": {"agree": 4, "disagree": 0}, "on_each_pair's_order": {"agree": 6, "disagree": 0}, "mean_difference": -0.0775, "mean_absolute_difference_as_percent_of_the_mean_size": 12.7, "mean_absolute_difference_in_changes_between_members_as_percent_of_their_mean_size": 12.2}, "ωB97M-V against r²SCAN+rVV10": {"on_each_member's_sign": {"agree": 4, "disagree": 0}, "on_each_pair's_order": {"agree": 6, "disagree": 0}, "mean_difference": 0.0025, "mean_absolute_difference_as_percent_of_the_mean_size": 2.0, "mean_absolute_difference_in_changes_between_members_as_percent_of_their_mean_size": 3.2}, "RPBE against r²SCAN+rVV10": {"on_each_member's_sign": {"agree": 4, "disagree": 0}, "on_each_pair's_order": {"agree": 6, "disagree": 0}, "mean_difference": -0.0625, "mean_absolute_difference_as_percent_of_the_mean_size": 39.6, "mean_absolute_difference_in_changes_between_members_as_percent_of_their_mean_size": 60.6}}}, {"quantity": "the energy for the atom to leave with its ligands, in eV", "methods_and_checks": ["A model of a step in thermal atomic layer etching. Materials and reagents are varied systematically, so this pair needn't be a known or workable etch. Each value is the energy of its equation's right side less the left, so a large positive one is a very unfavourable step. What isn't in square brackets is a gas. Each gas is the one written molecule, though some would condense or form dimers, as those of Al and Ga do strongly. Plane-wave PAW DFT, with no zero-point terms. Learned potentials proposed the structures, r²SCAN+rVV10 converged them, and any other method is a single point on those. RPBE has no dispersion term, so can put a state that dispersion binds, as it does a large adsorbed molecule, far too high. This sort missed our check against the temperatures at which chlorosilanes and TiCl₄ begin to etch fluoride powders, which tests only an order. Over 17 cases, the energy of an atom's whole removal from one flat face in r²SCAN+rVV10 put 28 of 38 like pairs (74%) in the measured order, where the mark was 75% and chance gives 50%. Those cases rest on seven slabs, and no other ligand or sort of surface was tested. With two or more ligands on the atom, one search alone can miss a far lower form. "], "members": [{"member": "1", "note": "[Ti with 1 Cl] → [vacancy] + TiF₃Cl. Around the vacancy, 1 of the surface's own O has changed site. That state's energy includes this, on which the methods can differ much.", "r²SCAN+rVV10": 3.52, "HSE06-D3(BJ)": 3.63, "rev-vdW-DF2": 2.84, "RPBE": 1.06, "ωB97M-V": 3.5}, {"member": "2", "note": "[Ti with 2 Cl] → [vacancy] + TiF₂Cl₂. Around the vacancy, 1 of the surface's own O has changed site. That state's energy includes this, on which the methods can differ much. By a learned potential, the surface with 2 Cl on its Ti atom and 2 F fewer is metastable by about 0.2 eV.", "r²SCAN+rVV10": 3.37, "HSE06-D3(BJ)": 3.59, "rev-vdW-DF2": 2.73, "RPBE": 0.75, "ωB97M-V": 3.39}, {"member": "3", "note": "[Ti with 3 Cl] → [vacancy] + TiFCl₃. With 3 Cl, 1 of the surface's own O has changed site. That state's energy includes this, on which the methods can differ much. With 3 Cl, the Ti atom has moved 3.9 Å from its site, and is already partly removed. Around the vacancy, 1 of the surface's own O has changed site. That state's energy includes this, on which the methods can differ much. By a learned potential, the surface with 3 Cl on its Ti atom and 3 F fewer is metastable by about 1.5 eV.", "r²SCAN+rVV10": 2.07, "HSE06-D3(BJ)": 2.22, "rev-vdW-DF2": 1.61, "RPBE": 0.08, "ωB97M-V": 2.11}, {"member": "4", "note": "[Ti with 4 Cl] → [vacancy] + TiCl₄. With 4 Cl, 1 of the surface's own O has changed site. That state's energy includes this, on which the methods can differ much. With 4 Cl, the Ti atom has moved 3.9 Å from its site, and is already partly removed. Around the vacancy, 1 of the surface's own O has changed site. That state's energy includes this, on which the methods can differ much. By a learned potential, the surface with 4 Cl on its Ti atom and 4 F fewer is metastable by about 1.4 eV.", "r²SCAN+rVV10": 1.96, "HSE06-D3(BJ)": 2.21, "rev-vdW-DF2": 1.54, "RPBE": -0.08, "ωB97M-V": 2.02}], "agreement": {"margin": 0.03, "all methods but RPBE": {"on_each_member's_sign": {"agree": 4, "disagree": 0}, "on_each_pair's_order": {"agree": 5, "disagree": 0, "too_close_to_tell": 1}}, "all methods": {"on_each_member's_sign": {"agree": 3, "disagree": 1}, "on_each_pair's_order": {"agree": 5, "disagree": 0, "too_close_to_tell": 1}}, "HSE06-D3(BJ) against r²SCAN+rVV10": {"on_each_member's_sign": {"agree": 4, "disagree": 0}, "on_each_pair's_order": {"agree": 5, "disagree": 0, "too_close_to_tell": 1}, "mean_difference": 0.182, "mean_absolute_difference_as_percent_of_the_mean_size": 6.7, "mean_absolute_difference_in_changes_between_members_as_percent_of_their_mean_size": 8.2}, "rev-vdW-DF2 against r²SCAN+rVV10": {"on_each_member's_sign": {"agree": 4, "disagree": 0}, "on_each_pair's_order": {"agree": 6, "disagree": 0}, "mean_difference": -0.55, "mean_absolute_difference_as_percent_of_the_mean_size": 20.1, "mean_absolute_difference_in_changes_between_members_as_percent_of_their_mean_size": 16.1}, "ωB97M-V against r²SCAN+rVV10": {"on_each_member's_sign": {"agree": 4, "disagree": 0}, "on_each_pair's_order": {"agree": 6, "disagree": 0}, "mean_difference": 0.025, "mean_absolute_difference_as_percent_of_the_mean_size": 1.3, "mean_absolute_difference_in_changes_between_members_as_percent_of_their_mean_size": 4.3}, "RPBE against r²SCAN+rVV10": {"on_each_member's_sign": {"agree": 3, "disagree": 1}, "on_each_pair's_order": {"agree": 6, "disagree": 0}, "mean_difference": -2.28, "mean_absolute_difference_as_percent_of_the_mean_size": 83.4, "mean_absolute_difference_in_changes_between_members_as_percent_of_their_mean_size": 38.6}}}, {"quantity": "the energy of the whole removal from this site, in eV", "methods_and_checks": ["A model of a step in thermal atomic layer etching. Materials and reagents are varied systematically, so this pair needn't be a known or workable etch. Each value is the energy of its equation's right side less the left, so a large positive one is a very unfavourable step. What isn't in square brackets is a gas. Each gas is the one written molecule, though some would condense or form dimers, as those of Al and Ga do strongly. Plane-wave PAW DFT, with no zero-point terms. Learned potentials proposed the structures, r²SCAN+rVV10 converged them, and any other method is a single point on those. RPBE has no dispersion term, so can put a state that dispersion binds, as it does a large adsorbed molecule, far too high. This sort missed our check against the temperatures at which chlorosilanes and TiCl₄ begin to etch fluoride powders, which tests only an order. Over 17 cases, the energy of an atom's whole removal from one flat face in r²SCAN+rVV10 put 28 of 38 like pairs (74%) in the measured order, where the mark was 75% and chance gives 50%. Those cases rest on seven slabs, and no other ligand or sort of surface was tested. With two or more ligands on the atom, one search alone can miss a far lower form. "], "members": [{"member": "1", "note": "[surface] + HCl → [vacancy] + TiF₃Cl + HF. Around the vacancy, 1 of the surface's own O has changed site. That state's energy includes this, on which the methods can differ much.", "r²SCAN+rVV10": 3.73, "HSE06-D3(BJ)": 3.72, "rev-vdW-DF2": 3.02, "RPBE": 1.37, "ωB97M-V": 3.74}, {"member": "2", "note": "[surface] + 2 HCl → [vacancy] + TiF₂Cl₂ + 2 HF. Around the vacancy, 1 of the surface's own O has changed site. That state's energy includes this, on which the methods can differ much.", "r²SCAN+rVV10": 3.96, "HSE06-D3(BJ)": 3.89, "rev-vdW-DF2": 3.26, "RPBE": 1.63, "ωB97M-V": 4.0}, {"member": "3", "note": "[surface] + 3 HCl → [vacancy] + TiFCl₃ + 3 HF. Around the vacancy, 1 of the surface's own O has changed site. That state's energy includes this, on which the methods can differ much.", "r²SCAN+rVV10": 4.18, "HSE06-D3(BJ)": 4.05, "rev-vdW-DF2": 3.48, "RPBE": 1.88, "ωB97M-V": 4.25}, {"member": "4", "note": "[surface] + 4 HCl → [vacancy] + TiCl₄ + 4 HF. Around the vacancy, 1 of the surface's own O has changed site. That state's energy includes this, on which the methods can differ much.", "r²SCAN+rVV10": 4.4, "HSE06-D3(BJ)": 4.2, "rev-vdW-DF2": 3.68, "RPBE": 2.13, "ωB97M-V": 4.49}], "agreement": {"margin": 0.03, "all methods but RPBE": {"on_each_member's_sign": {"agree": 4, "disagree": 0}, "on_each_pair's_order": {"agree": 6, "disagree": 0}}, "all methods": {"on_each_member's_sign": {"agree": 4, "disagree": 0}, "on_each_pair's_order": {"agree": 6, "disagree": 0}}, "HSE06-D3(BJ) against r²SCAN+rVV10": {"on_each_member's_sign": {"agree": 4, "disagree": 0}, "on_each_pair's_order": {"agree": 6, "disagree": 0}, "mean_difference": -0.102, "mean_absolute_difference_as_percent_of_the_mean_size": 2.5, "mean_absolute_difference_in_changes_between_members_as_percent_of_their_mean_size": 28.3}, "rev-vdW-DF2 against r²SCAN+rVV10": {"on_each_member's_sign": {"agree": 4, "disagree": 0}, "on_each_pair's_order": {"agree": 6, "disagree": 0}, "mean_difference": -0.708, "mean_absolute_difference_as_percent_of_the_mean_size": 17.4, "mean_absolute_difference_in_changes_between_members_as_percent_of_their_mean_size": 3.1}, "ωB97M-V against r²SCAN+rVV10": {"on_each_member's_sign": {"agree": 4, "disagree": 0}, "on_each_pair's_order": {"agree": 6, "disagree": 0}, "mean_difference": 0.0525, "mean_absolute_difference_as_percent_of_the_mean_size": 1.3, "mean_absolute_difference_in_changes_between_members_as_percent_of_their_mean_size": 12.1}, "RPBE against r²SCAN+rVV10": {"on_each_member's_sign": {"agree": 4, "disagree": 0}, "on_each_pair's_order": {"agree": 6, "disagree": 0}, "mean_difference": -2.31, "mean_absolute_difference_as_percent_of_the_mean_size": 56.9, "mean_absolute_difference_in_changes_between_members_as_percent_of_their_mean_size": 13.5}}}, {"quantity": "the energy to take up the last ligand from another reagent, in eV", "methods_and_checks": ["A model of a step in thermal atomic layer etching. Materials and reagents are varied systematically, so this pair needn't be a known or workable etch. Each value is the energy of its equation's right side less the left, so a large positive one is a very unfavourable step. What isn't in square brackets is a gas. Each gas is the one written molecule, though some would condense or form dimers, as those of Al and Ga do strongly. Plane-wave PAW DFT, with no zero-point terms. Learned potentials proposed the structures, r²SCAN+rVV10 converged them, and any other method is a single point on those. RPBE has no dispersion term, so can put a state that dispersion binds, as it does a large adsorbed molecule, far too high. This sort missed our check against the temperatures at which chlorosilanes and TiCl₄ begin to etch fluoride powders, which tests only an order. Over 17 cases, the energy of an atom's whole removal from one flat face in r²SCAN+rVV10 put 28 of 38 like pairs (74%) in the measured order, where the mark was 75% and chance gives 50%. Those cases rest on seven slabs, and no other ligand or sort of surface was tested. With two or more ligands on the atom, one search alone can miss a far lower form. "], "members": [{"member": "1", "note": "[surface] + SiCl₄ → [Ti with 1 Cl] + SiFCl₃.", "r²SCAN+rVV10": -0.33, "HSE06-D3(BJ)": -0.34, "rev-vdW-DF2": -0.3, "RPBE": -0.15, "ωB97M-V": -0.28}, {"member": "2", "note": "[Ti with 1 Cl] + SiCl₄ → [Ti with 2 Cl] + SiFCl₃. By a learned potential, the surface with 2 Cl on its Ti atom and 2 F fewer is metastable by about 0.2 eV.", "r²SCAN+rVV10": -0.16, "HSE06-D3(BJ)": -0.23, "rev-vdW-DF2": -0.14, "RPBE": 0.11, "ωB97M-V": -0.16}, {"member": "3", "note": "[Ti with 2 Cl] + SiCl₄ → [Ti with 3 Cl] + SiFCl₃. With 3 Cl, 1 of the surface's own O has changed site. That state's energy includes this, on which the methods can differ much. With 3 Cl, the Ti atom has moved 3.9 Å from its site, and is already partly removed. By a learned potential, the surface with 3 Cl on its Ti atom and 3 F fewer is metastable by about 1.5 eV.", "r²SCAN+rVV10": 0.99, "HSE06-D3(BJ)": 1.1, "rev-vdW-DF2": 0.86, "RPBE": 0.46, "ωB97M-V": 1.01}, {"member": "4", "note": "[Ti with 3 Cl] + SiCl₄ → [Ti with 4 Cl] + SiFCl₃. With 3 Cl, 1 of the surface's own O has changed site. That state's energy includes this, on which the methods can differ much. With 3 Cl, the Ti atom has moved 3.9 Å from its site, and is already partly removed. With 4 Cl, 1 of the surface's own O has changed site. That state's energy includes this, on which the methods can differ much. With 4 Cl, the Ti atom has moved 3.9 Å from its site, and is already partly removed. By a learned potential, the surface with 3 Cl on its Ti atom and 3 F fewer is metastable by about 1.5 eV.", "r²SCAN+rVV10": -0.22, "HSE06-D3(BJ)": -0.29, "rev-vdW-DF2": -0.2, "RPBE": -0.06, "ωB97M-V": -0.2}], "agreement": {"margin": 0.03, "all methods but RPBE": {"on_each_member's_sign": {"agree": 4, "disagree": 0}, "on_each_pair's_order": {"agree": 6, "disagree": 0}}, "all methods": {"on_each_member's_sign": {"agree": 3, "disagree": 1}, "on_each_pair's_order": {"agree": 6, "disagree": 0}}, "HSE06-D3(BJ) against r²SCAN+rVV10": {"on_each_member's_sign": {"agree": 4, "disagree": 0}, "on_each_pair's_order": {"agree": 6, "disagree": 0}, "mean_difference": -0.01, "mean_absolute_difference_as_percent_of_the_mean_size": 15.3, "mean_absolute_difference_in_changes_between_members_as_percent_of_their_mean_size": 14.9}, "rev-vdW-DF2 against r²SCAN+rVV10": {"on_each_member's_sign": {"agree": 4, "disagree": 0}, "on_each_pair's_order": {"agree": 6, "disagree": 0}, "mean_difference": -0.015, "mean_absolute_difference_as_percent_of_the_mean_size": 11.8, "mean_absolute_difference_in_changes_between_members_as_percent_of_their_mean_size": 11.9}, "ωB97M-V against r²SCAN+rVV10": {"on_each_member's_sign": {"agree": 4, "disagree": 0}, "on_each_pair's_order": {"agree": 6, "disagree": 0}, "mean_difference": 0.0225, "mean_absolute_difference_as_percent_of_the_mean_size": 5.3, "mean_absolute_difference_in_changes_between_members_as_percent_of_their_mean_size": 3.7}, "RPBE against r²SCAN+rVV10": {"on_each_member's_sign": {"agree": 3, "disagree": 1}, "on_each_pair's_order": {"agree": 6, "disagree": 0}, "mean_difference": 0.02, "mean_absolute_difference_as_percent_of_the_mean_size": 67.1, "mean_absolute_difference_in_changes_between_members_as_percent_of_their_mean_size": 60.2}}}, {"quantity": "the energy of the whole removal from this site by that reagent, in eV", "methods_and_checks": ["A model of a step in thermal atomic layer etching. Materials and reagents are varied systematically, so this pair needn't be a known or workable etch. Each value is the energy of its equation's right side less the left, so a large positive one is a very unfavourable step. What isn't in square brackets is a gas. Each gas is the one written molecule, though some would condense or form dimers, as those of Al and Ga do strongly. Plane-wave PAW DFT, with no zero-point terms. Learned potentials proposed the structures, r²SCAN+rVV10 converged them, and any other method is a single point on those. RPBE has no dispersion term, so can put a state that dispersion binds, as it does a large adsorbed molecule, far too high. This sort missed our check against the temperatures at which chlorosilanes and TiCl₄ begin to etch fluoride powders, which tests only an order. Over 17 cases, the energy of an atom's whole removal from one flat face in r²SCAN+rVV10 put 28 of 38 like pairs (74%) in the measured order, where the mark was 75% and chance gives 50%. Those cases rest on seven slabs, and no other ligand or sort of surface was tested. With two or more ligands on the atom, one search alone can miss a far lower form. "], "members": [{"member": "1", "note": "[surface] + SiCl₄ → [vacancy] + TiF₃Cl + SiFCl₃. Around the vacancy, 1 of the surface's own O has changed site. That state's energy includes this, on which the methods can differ much.", "r²SCAN+rVV10": 3.19, "HSE06-D3(BJ)": 3.28, "rev-vdW-DF2": 2.54, "RPBE": 0.91, "ωB97M-V": 3.22}, {"member": "2", "note": "[surface] + 2 SiCl₄ → [vacancy] + TiF₂Cl₂ + 2 SiFCl₃. Around the vacancy, 1 of the surface's own O has changed site. That state's energy includes this, on which the methods can differ much.", "r²SCAN+rVV10": 2.88, "HSE06-D3(BJ)": 3.03, "rev-vdW-DF2": 2.3, "RPBE": 0.7, "ωB97M-V": 2.95}, {"member": "3", "note": "[surface] + 3 SiCl₄ → [vacancy] + TiFCl₃ + 3 SiFCl₃. Around the vacancy, 1 of the surface's own O has changed site. That state's energy includes this, on which the methods can differ much.", "r²SCAN+rVV10": 2.55, "HSE06-D3(BJ)": 2.75, "rev-vdW-DF2": 2.04, "RPBE": 0.49, "ωB97M-V": 2.68}, {"member": "4", "note": "[surface] + 4 SiCl₄ → [vacancy] + TiCl₄ + 4 SiFCl₃. Around the vacancy, 1 of the surface's own O has changed site. That state's energy includes this, on which the methods can differ much.", "r²SCAN+rVV10": 2.23, "HSE06-D3(BJ)": 2.46, "rev-vdW-DF2": 1.77, "RPBE": 0.28, "ωB97M-V": 2.4}], "agreement": {"margin": 0.03, "all methods but RPBE": {"on_each_member's_sign": {"agree": 4, "disagree": 0}, "on_each_pair's_order": {"agree": 6, "disagree": 0}}, "all methods": {"on_each_member's_sign": {"agree": 4, "disagree": 0}, "on_each_pair's_order": {"agree": 6, "disagree": 0}}, "HSE06-D3(BJ) against r²SCAN+rVV10": {"on_each_member's_sign": {"agree": 4, "disagree": 0}, "on_each_pair's_order": {"agree": 6, "disagree": 0}, "mean_difference": 0.167, "mean_absolute_difference_as_percent_of_the_mean_size": 6.2, "mean_absolute_difference_in_changes_between_members_as_percent_of_their_mean_size": 14.6}, "rev-vdW-DF2 against r²SCAN+rVV10": {"on_each_member's_sign": {"agree": 4, "disagree": 0}, "on_each_pair's_order": {"agree": 6, "disagree": 0}, "mean_difference": -0.55, "mean_absolute_difference_as_percent_of_the_mean_size": 20.3, "mean_absolute_difference_in_changes_between_members_as_percent_of_their_mean_size": 19.9}, "ωB97M-V against r²SCAN+rVV10": {"on_each_member's_sign": {"agree": 4, "disagree": 0}, "on_each_pair's_order": {"agree": 6, "disagree": 0}, "mean_difference": 0.1, "mean_absolute_difference_as_percent_of_the_mean_size": 3.7, "mean_absolute_difference_in_changes_between_members_as_percent_of_their_mean_size": 15.0}, "RPBE against r²SCAN+rVV10": {"on_each_member's_sign": {"agree": 4, "disagree": 0}, "on_each_pair's_order": {"agree": 6, "disagree": 0}, "mean_difference": -2.12, "mean_absolute_difference_as_percent_of_the_mean_size": 78.1, "mean_absolute_difference_in_changes_between_members_as_percent_of_their_mean_size": 34.6}}}]}